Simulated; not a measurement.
{"series": "OH, at the dangling bond that H127 leaves in a stack of SiO₂ on Si(110), and in stacks of the same bonding, by the channel's share of Ge", "what_changes": "the channel's share of Ge", "about": "These values are gathered from the members' own records, and the series may have further members that aren't given here. A pair of members is compared in the methods that have both. The methods disagree on it if two put it in opposite orders, each by more than any stated margin, and it's otherwise too close to tell if one is within that margin. Signs are counted likewise. A percentage is null where the mean size is within the margin. Agreement between methods doesn't show that they're right.", "quantities": [{"quantity": "the binding energy against the free atoms or radicals, in eV, with the Fermi level at mid-gap in the material that each member names", "methods_and_checks": [{"for": ["0%: a dangling bond on Si, backed by three O, with Si"], "about": "Plane-wave PAW DFT, with waves that fade out about a cutoff of 510 eV and end at 561, the one k-point (¼, ¼, ¼) and 0.01 eV of Gaussian smearing. The meta-GGA r²SCAN and the screened hybrid HSE06 each relaxed all the atoms, at a fixed lattice. The learned potential PET-MAD proposed the forms. Each defect is in its lowest held charge, and a group such as OH is whole unless a note says otherwise. A layer's band edges are calculated apart, in the same functional on a k-mesh, and lined up by the potential at its inner atoms. They are the bulk material's, and lack a thin layer's confinement, though a monolayer's are those of the lone sheet. A crystal's have r²SCAN's shift from spin–orbit coupling, which nothing else has, and a glass's lie in the tails of its bands. Against 10 measured activation energies of H₂'s reaction with dangling bonds and of the H's loss, with zero-point terms, HSE06 was 0.35 eV off on average (16% of their size). That missed our marks, but beat predicting no change between like cases. The others' mean misses were: HISS 0.36 eV (17%), r²SCAN 0.39 eV (18%). At the Si and Ge of a channel, its barriers counted from H₂ in the gas were on average 0.33 eV too low (21%), and its energies to free an H atom 0.48 eV too high (18%). Some of the measured barriers count from H₂ dissolved in the oxide, which could move that first error by 0.1 eV (6%) either way. Those are all in Si, SiGe, SiC or SiO₂, and no other material's, passivant's or step's energy was checked. r²SCAN's anharmonic X–H stretches were on average 2.6% from 12 measured ones, some of them on free surfaces. That failed our check, as it did no better between like cases than predicting no change. Against 10 measured levels of dangling bonds at Si and SiC under SiO₂, HSE06 was 0.58 eV off on average (28% of the gap). That failed our check, as it did no better between like cases than predicting no change. On Si its +1/0 levels were on average 0.31 eV too low (28%), and its 0/−1 levels 0.13 eV too high (12%). On SiC those of a C adatom over a second-layer C, which may not be the measured centre, were 2.01 eV too high (62%). Against 46 measured levels of main-group defects in bulk crystals, placed in the middle of such stacks' channels, HSE06 gave a value for 43, and was 0.13 eV off on average (7% of the gap). That missed our marks, but beat predicting no change between like cases. Against 24 measured levels of transition metals placed likewise, HSE06 was 0.18 eV off on average (13% of the gap). That passed our check. Against 9 measured levels in insulators, which are less surely assigned, HSE06 gave a value for 7, and was 0.54 eV off on average (8% of the insulator's calculated gap), mostly too low. That missed our marks, but beat predicting no change between like cases. Against 36 measured valence offsets at insulators, HSE06 was 0.73 eV off on average (36% of their size), mostly too low. That missed our marks, but beat predicting no change between like cases. HSE06's isotropic hyperfine couplings were a median of 22% from 9 measured ones. That missed our marks, but beat predicting no change between like cases. For SiO₂ on Si(110), the HSE06 barrier for holes from Si into amorphous SiO₂, as a mean over its interfaces, is 0.91 eV (20%) under the median of 4 laboratories' measurements. For SiO₂ on Si(110), the HSE06 barrier for electrons from the valence edge of Si into amorphous SiO₂, as a mean over its interfaces, is 0.33 eV (8%) under the median of 2 laboratories' measurements."}, {"for": ["25%: a dangling bond on Si, backed by three O, with Si₀.₇₅Ge₀.₂₅"], "about": "Plane-wave PAW DFT, with waves that fade out about a cutoff of 510 eV and end at 561, the one k-point (¼, ¼, ¼) and 0.01 eV of Gaussian smearing. The meta-GGA r²SCAN and the screened hybrid HSE06 each relaxed all the atoms, at a fixed lattice. The learned potential PET-MAD proposed the forms. Each defect is in its lowest held charge, and a group such as OH is whole unless a note says otherwise. A layer's band edges are calculated apart, in the same functional on a k-mesh, and lined up by the potential at its inner atoms. They are the bulk material's, and lack a thin layer's confinement, though a monolayer's are those of the lone sheet. A crystal's have r²SCAN's shift from spin–orbit coupling, which nothing else has, and a glass's lie in the tails of its bands. Against 10 measured activation energies of H₂'s reaction with dangling bonds and of the H's loss, with zero-point terms, HSE06 was 0.35 eV off on average (16% of their size). That missed our marks, but beat predicting no change between like cases. The others' mean misses were: HISS 0.36 eV (17%), r²SCAN 0.39 eV (18%). At the Si and Ge of a channel, its barriers counted from H₂ in the gas were on average 0.33 eV too low (21%), and its energies to free an H atom 0.48 eV too high (18%). Some of the measured barriers count from H₂ dissolved in the oxide, which could move that first error by 0.1 eV (6%) either way. Those are all in Si, SiGe, SiC or SiO₂, and no other material's, passivant's or step's energy was checked. r²SCAN's anharmonic X–H stretches were on average 2.6% from 12 measured ones, some of them on free surfaces. That failed our check, as it did no better between like cases than predicting no change. Against 10 measured levels of dangling bonds at Si and SiC under SiO₂, HSE06 was 0.58 eV off on average (28% of the gap). That failed our check, as it did no better between like cases than predicting no change. On Si its +1/0 levels were on average 0.31 eV too low (28%), and its 0/−1 levels 0.13 eV too high (12%). On SiC those of a C adatom over a second-layer C, which may not be the measured centre, were 2.01 eV too high (62%). Against 46 measured levels of main-group defects in bulk crystals, placed in the middle of such stacks' channels, HSE06 gave a value for 43, and was 0.13 eV off on average (7% of the gap). That missed our marks, but beat predicting no change between like cases. Against 24 measured levels of transition metals placed likewise, HSE06 was 0.18 eV off on average (13% of the gap). That passed our check. Against 9 measured levels in insulators, which are less surely assigned, HSE06 gave a value for 7, and was 0.54 eV off on average (8% of the insulator's calculated gap), mostly too low. That missed our marks, but beat predicting no change between like cases. Against 36 measured valence offsets at insulators, HSE06 was 0.73 eV off on average (36% of their size), mostly too low. That missed our marks, but beat predicting no change between like cases. HSE06's isotropic hyperfine couplings were a median of 22% from 9 measured ones. That missed our marks, but beat predicting no change between like cases."}], "members": [{"member": "0%: a dangling bond on Si, backed by three O, with Si", "note": "At mid-gap HSE06 has the charge +1 when bare, and 0 with the passivant. The stack was built round an H atom at this site, so a larger passivant may have less room than one that was there as the insulator grew.", "HSE06": 5.66, "HISS": 5.7, "r²SCAN": 5.86}, {"member": "25%: a dangling bond on Si, backed by three O, with Si₀.₇₅Ge₀.₂₅", "note": "At mid-gap HSE06 has the charge +1 when bare, and 0 with the passivant. The stack was built round an H atom at this site, so a larger passivant may have less room than one that was there as the insulator grew. Bare: In r²SCAN the search found a lower electronic state for charge −1, whose energy is given without a relaxation of its own.", "HSE06": 5.82, "HISS": 5.87, "r²SCAN": 6.0}], "agreement": {"margin": 0.05, "all methods": {"on_each_member's_sign": {"agree": 2, "disagree": 0}, "on_each_pair's_order": {"agree": 1, "disagree": 0}}, "HISS against HSE06": {"on_each_member's_sign": {"agree": 2, "disagree": 0}, "on_each_pair's_order": {"agree": 1, "disagree": 0}, "mean_difference": 0.045, "mean_absolute_difference_as_percent_of_the_mean_size": 0.8, "mean_absolute_difference_in_changes_between_members_as_percent_of_their_mean_size": 6.2}, "r²SCAN against HSE06": {"on_each_member's_sign": {"agree": 2, "disagree": 0}, "on_each_pair's_order": {"agree": 1, "disagree": 0}, "mean_difference": 0.19, "mean_absolute_difference_as_percent_of_the_mean_size": 3.3, "mean_absolute_difference_in_changes_between_members_as_percent_of_their_mean_size": 12.5}}}, {"quantity": "the energy that passivation takes up, in eV, with atoms exchanged with their elements and the Fermi level at mid-gap in the material that each member names", "methods_and_checks": [{"for": ["0%: a dangling bond on Si, backed by three O, with Si"], "about": "Plane-wave PAW DFT, with waves that fade out about a cutoff of 510 eV and end at 561, the one k-point (¼, ¼, ¼) and 0.01 eV of Gaussian smearing. The meta-GGA r²SCAN and the screened hybrid HSE06 each relaxed all the atoms, at a fixed lattice. The learned potential PET-MAD proposed the forms. Each defect is in its lowest held charge, and a group such as OH is whole unless a note says otherwise. A layer's band edges are calculated apart, in the same functional on a k-mesh, and lined up by the potential at its inner atoms. They are the bulk material's, and lack a thin layer's confinement, though a monolayer's are those of the lone sheet. A crystal's have r²SCAN's shift from spin–orbit coupling, which nothing else has, and a glass's lie in the tails of its bands. Against 10 measured activation energies of H₂'s reaction with dangling bonds and of the H's loss, with zero-point terms, HSE06 was 0.35 eV off on average (16% of their size). That missed our marks, but beat predicting no change between like cases. The others' mean misses were: HISS 0.36 eV (17%), r²SCAN 0.39 eV (18%). At the Si and Ge of a channel, its barriers counted from H₂ in the gas were on average 0.33 eV too low (21%), and its energies to free an H atom 0.48 eV too high (18%). Some of the measured barriers count from H₂ dissolved in the oxide, which could move that first error by 0.1 eV (6%) either way. Those are all in Si, SiGe, SiC or SiO₂, and no other material's, passivant's or step's energy was checked. r²SCAN's anharmonic X–H stretches were on average 2.6% from 12 measured ones, some of them on free surfaces. That failed our check, as it did no better between like cases than predicting no change. Against 10 measured levels of dangling bonds at Si and SiC under SiO₂, HSE06 was 0.58 eV off on average (28% of the gap). That failed our check, as it did no better between like cases than predicting no change. On Si its +1/0 levels were on average 0.31 eV too low (28%), and its 0/−1 levels 0.13 eV too high (12%). On SiC those of a C adatom over a second-layer C, which may not be the measured centre, were 2.01 eV too high (62%). Against 46 measured levels of main-group defects in bulk crystals, placed in the middle of such stacks' channels, HSE06 gave a value for 43, and was 0.13 eV off on average (7% of the gap). That missed our marks, but beat predicting no change between like cases. Against 24 measured levels of transition metals placed likewise, HSE06 was 0.18 eV off on average (13% of the gap). That passed our check. Against 9 measured levels in insulators, which are less surely assigned, HSE06 gave a value for 7, and was 0.54 eV off on average (8% of the insulator's calculated gap), mostly too low. That missed our marks, but beat predicting no change between like cases. Against 36 measured valence offsets at insulators, HSE06 was 0.73 eV off on average (36% of their size), mostly too low. That missed our marks, but beat predicting no change between like cases. HSE06's isotropic hyperfine couplings were a median of 22% from 9 measured ones. That missed our marks, but beat predicting no change between like cases. For SiO₂ on Si(110), the HSE06 barrier for holes from Si into amorphous SiO₂, as a mean over its interfaces, is 0.91 eV (20%) under the median of 4 laboratories' measurements. For SiO₂ on Si(110), the HSE06 barrier for electrons from the valence edge of Si into amorphous SiO₂, as a mean over its interfaces, is 0.33 eV (8%) under the median of 2 laboratories' measurements."}, {"for": ["25%: a dangling bond on Si, backed by three O, with Si₀.₇₅Ge₀.₂₅"], "about": "Plane-wave PAW DFT, with waves that fade out about a cutoff of 510 eV and end at 561, the one k-point (¼, ¼, ¼) and 0.01 eV of Gaussian smearing. The meta-GGA r²SCAN and the screened hybrid HSE06 each relaxed all the atoms, at a fixed lattice. The learned potential PET-MAD proposed the forms. Each defect is in its lowest held charge, and a group such as OH is whole unless a note says otherwise. A layer's band edges are calculated apart, in the same functional on a k-mesh, and lined up by the potential at its inner atoms. They are the bulk material's, and lack a thin layer's confinement, though a monolayer's are those of the lone sheet. A crystal's have r²SCAN's shift from spin–orbit coupling, which nothing else has, and a glass's lie in the tails of its bands. Against 10 measured activation energies of H₂'s reaction with dangling bonds and of the H's loss, with zero-point terms, HSE06 was 0.35 eV off on average (16% of their size). That missed our marks, but beat predicting no change between like cases. The others' mean misses were: HISS 0.36 eV (17%), r²SCAN 0.39 eV (18%). At the Si and Ge of a channel, its barriers counted from H₂ in the gas were on average 0.33 eV too low (21%), and its energies to free an H atom 0.48 eV too high (18%). Some of the measured barriers count from H₂ dissolved in the oxide, which could move that first error by 0.1 eV (6%) either way. Those are all in Si, SiGe, SiC or SiO₂, and no other material's, passivant's or step's energy was checked. r²SCAN's anharmonic X–H stretches were on average 2.6% from 12 measured ones, some of them on free surfaces. That failed our check, as it did no better between like cases than predicting no change. Against 10 measured levels of dangling bonds at Si and SiC under SiO₂, HSE06 was 0.58 eV off on average (28% of the gap). That failed our check, as it did no better between like cases than predicting no change. On Si its +1/0 levels were on average 0.31 eV too low (28%), and its 0/−1 levels 0.13 eV too high (12%). On SiC those of a C adatom over a second-layer C, which may not be the measured centre, were 2.01 eV too high (62%). Against 46 measured levels of main-group defects in bulk crystals, placed in the middle of such stacks' channels, HSE06 gave a value for 43, and was 0.13 eV off on average (7% of the gap). That missed our marks, but beat predicting no change between like cases. Against 24 measured levels of transition metals placed likewise, HSE06 was 0.18 eV off on average (13% of the gap). That passed our check. Against 9 measured levels in insulators, which are less surely assigned, HSE06 gave a value for 7, and was 0.54 eV off on average (8% of the insulator's calculated gap), mostly too low. That missed our marks, but beat predicting no change between like cases. Against 36 measured valence offsets at insulators, HSE06 was 0.73 eV off on average (36% of their size), mostly too low. That missed our marks, but beat predicting no change between like cases. HSE06's isotropic hyperfine couplings were a median of 22% from 9 measured ones. That missed our marks, but beat predicting no change between like cases."}], "members": [{"member": "0%: a dangling bond on Si, backed by three O, with Si", "note": "At mid-gap HSE06 has the charge +1 when bare, and 0 with the passivant. The stack was built round an H atom at this site, so a larger passivant may have less room than one that was there as the insulator grew.", "HSE06": -5.27, "HISS": -5.47, "r²SCAN": -5.41}, {"member": "25%: a dangling bond on Si, backed by three O, with Si₀.₇₅Ge₀.₂₅", "note": "At mid-gap HSE06 has the charge +1 when bare, and 0 with the passivant. The stack was built round an H atom at this site, so a larger passivant may have less room than one that was there as the insulator grew. Bare: In r²SCAN the search found a lower electronic state for charge −1, whose energy is given without a relaxation of its own.", "HSE06": -5.43, "HISS": -5.65, "r²SCAN": -5.55}], "agreement": {"margin": 0.05, "all methods": {"on_each_member's_sign": {"agree": 2, "disagree": 0}, "on_each_pair's_order": {"agree": 1, "disagree": 0}}, "HISS against HSE06": {"on_each_member's_sign": {"agree": 2, "disagree": 0}, "on_each_pair's_order": {"agree": 1, "disagree": 0}, "mean_difference": -0.21, "mean_absolute_difference_as_percent_of_the_mean_size": 3.9, "mean_absolute_difference_in_changes_between_members_as_percent_of_their_mean_size": 12.5}, "r²SCAN against HSE06": {"on_each_member's_sign": {"agree": 2, "disagree": 0}, "on_each_pair's_order": {"agree": 1, "disagree": 0}, "mean_difference": -0.13, "mean_absolute_difference_as_percent_of_the_mean_size": 2.4, "mean_absolute_difference_in_changes_between_members_as_percent_of_their_mean_size": 12.5}}}]}